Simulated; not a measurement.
{"formula": "NbW2Fe9", "space_group": "R-3m", "property": "Bader charges", "method": {"name": "r²SCAN, with Bader's analysis of the density", "program": "our DFT code", "known_error": "In our tests on over 100 crystals, our DFT code's and VASP's mean charges of an element differed by 0.01 e in the median, and by about 0.3 e at most, in perchlorates, where our DFT code's match a calculation with all the electrons."}, "notes": ["Sites are numbered by element in the order of the structure's list, and are given only where an element's atoms differ by 0.05 e or more.", "A Bader charge is not an oxidation state: in a salt it's usually smaller, and in an alloy it also counts how the atoms share the space.", "Our own script averages the atoms' charges, and gives any maximum of the density on a bond between two like atoms of a non-metal or metalloid to those atoms.", "Electrons between the atoms, as in an electride, count as an atom's unless the density has a maximum there.", "The values leave out spin–orbit coupling.", "The remaining notes are on the crystal's structure and ground state.", "r²SCAN puts the magnetic metals Cr, Fe and Co too low in energy beside many of their compounds, so one that has been made can seem unstable, most of all where that element is among its competing phases.", "r²SCAN can give a metal moments that are too large, or that the real one lacks, and can choose the wrong order."], "values": {"mean_charges_e": {"Nb": 1.18, "W": 0.23, "Fe": -0.18}, "charges_of_unlike_sites_e": {"Fe1": -0.12, "Fe2": -0.31, "Fe3": -0.15}, "mean_basin_volumes_Å3": {"Nb": 15.2, "W": 16.7, "Fe": 11.9}}, "structure": {"cell": {"a": 4.772, "c": 23.635}, "sites": [["Nb", "3a", 0, 0, 0], ["W", "6c", 0, 0, 0.1473], ["Fe", "3b", 0, 0, 0.5], ["Fe", "6c", 0, 0, 0.3329], ["Fe", "18h", 0.1653, 0.8347, 0.2481]], "relaxed_in": "r²SCAN", "starting_structure": "a calculated one from the Alexandria database"}, "ground_state": {"method": "r²SCAN", "program": "our DFT code", "energy_above_hull_meV_per_atom": 191, "magnetic_order": "ferrimagnetic"}, "run_times": {"this_property": ["Our DFT code, r²SCAN single point with Bader charges (12 atoms, 784 k-points, spin-polarised): 88 s on 16 vCPUs (Intel Xeon)."]}}